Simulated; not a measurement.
{"formula": "Mg2AuAl", "space_group": "P6_3/mmc", "property": "surface energy and work function", "of": {"face": "(0 0 0 1)", "termination": "Mg, with AuAl at 1.44 Å beneath it as cut"}, "method": {"name": "r²SCAN on a slab", "program": "dft", "known_error": "In our r²SCAN tests, work functions were 0.2 eV too low on average and up to 0.7 (37 faces of 16 crystals), and five elements' mean surface energies within 21% of measurement; compounds' are untested."}, "notes": ["The surface stress is rough: in our test on one face of a metal, it went from 0.8 to 1.9 N/m with the mesh and the thickness.", "The cut breaks 17.2 Mg–Mg (2.94 Å) and 11.5 Mg–Au (2.82 Å) bonds per nm², for the two new faces together.", "The slab is bare and stoichiometric. A learned potential (PET-OMat) chose its cut and starting positions, from which r²SCAN relaxed it. A reconstruction may have been missed, and no other thickness was tried.", "The values leave out spin–orbit coupling."], "values": {"surface_energy_J_per_m2": 0.84, "work_function_eV": 2.51, "tensile_surface_stress_averaged_over_directions_N_per_m": 0.9, "outer_atoms_move_out_from_slab_middle_A": {"Mg": -0.11}}, "structure": {"cell": {"a": 4.483, "c": 8.525}, "sites": [["Mg", "4f", "1/3", "2/3", 0.5813], ["Au", "2c", "1/3", "2/3", 0.25], ["Al", "2b", 0, 0, 0.25]], "relaxed_in": "r²SCAN", "starting_structure": "a calculated one from the Alexandria database", "slab": {"atoms": 16, "thickness_A": 17.1, "surface_cell": {"a": 4.48, "b": 4.48, "gamma": 120.0}}}, "ground_state": {"method": "r²SCAN", "program": "dft", "energy_above_hull_meV_per_atom": 8, "magnetic_order": "none"}, "run_times": {"this_property": ["The learned potential PET-OMat, first guess at the structure, which DFT may not use (8 atoms): 9 s on 4 vCPUs (AMD EPYC).", "The learned potential PET-OMat, screening and relaxations of candidate slabs, 3 runs (at most 112 atoms): from 40 s (1 face) to 3.9 min (13 faces) on 16 vCPUs, summing to 6.1 min.", "r²SCAN relaxation in a fixed cell, 4 runs (cell with vacuum): from 8 s (16 atoms, 81 k-points, 5 steps) to 56 s (48 atoms, 25 k-points, 6 steps) on 16 vCPUs (AMD EPYC), summing to 1.9 min.", "r²SCAN single point, 5 runs: from 6 s (16 atoms, 169 k-points, cell with vacuum) to 43 s (48 atoms, 49 k-points, cell with vacuum) on 16 vCPUs (AMD EPYC), summing to 2.1 min.", "r²SCAN single point, 3 runs (8 atoms): from 18 s (1,352 k-points) to 59 s (1,547 k-points) on 4 vCPUs (AMD EPYC), summing to 2.2 min.", "Together these used 2.8 vCPU-hours.", "These runs were for 4 cuts of its faces together."]}}